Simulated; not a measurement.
{"step": "RhHCl2* + H* → RhCl2* + H2*", "face": "Rh(111)", "about": "Part of a network of reactions for the thermal atomic layer deposition of Rh on itself. The slab was cut from the crystal at rev-vdW-DF2's lattice (a = 3.811 Å), and is 6.6 Å thick, with its lowest 50% of atoms held. In rev-vdW-DF2's tests of this slab with Cl, CO and an adatom, a finer k-mesh than the energies' moved an energy of adsorption by up to 0.01 eV (0.6%), a wider cell (where the site was the same) by 0.04 eV (2.1%), and more held layers by 0.06 eV (3.0%), where the percentages are of those energies' mean size. The clean slab has no moment in rev-vdW-DF2, but r²SCAN+rVV10 has a magnetic state that is 3 meV an atom lower, which isn't used.", "method": "Plane-wave PAW DFT in our DFT code. rev-vdW-DF2 made the structures and vibrations, from starts that learned potentials proposed, and r²SCAN+rVV10, optB88-vdW and RPBE are single points on those structures. optB88-vdW is close kin to rev-vdW-DF2, so their agreement shows little, and RPBE has no dispersion, so it binds large fragments too weakly. A star marks what is adsorbed. Each fragment is alone in its cell on a clean face, where a film that grows is crowded and rough. Energies are electronic, with no zero-point energy unless they say so. The slab is Rh64, with its lowest 32 atoms held, in a cell of 1.01 nm² by 22.5 Å, with a dipole correction. Its k-mesh is 2×2 shifted for structures and 3×3 shifted for energies, which are extrapolated from a Gaussian smearing of 0.2 eV. Each energy had a search for lower electronic states. rev-vdW-DF2's also tested for a magnet, and the other methods have spin only where it found one. Wavenumbers are with the slab held still, so by the reduced mass the stretch of a bond to one of its atoms is too low, by up to about half where that atom is much the lighter. Reactants and products are each at their lowest found, and apart, from runs that aren't among those timed here. For a metal complex that any cycle doses, a whole silane, H2, O2, O3 and N2O, that is only among the forms in which it lands from the gas. Atoms count as bonded within 1.22 times the sum of their covalent radii plus 0.1 Å, and hollows of different stacking aren't told apart.", "search": "The learned potential PET-MAD began 36 scans and 80 guesses with the bonds half made, and refined the lowest. Another learned potential climbed from 32 copies of the lowest tops. DFT tried 1 of the lowest paths, and a lower one may exist. Moves between sites and conformers are taken to be faster than the step. One calculator jumped between all these structures, which is the likely cause of any warning on its trajectory's energy.", "known_errors": ["Against 15 barriers of small molecules on Ru, Rh, Ir and NiAl, derived from measurements (three are those of functionals that match molecular beams, one of them RPBE), the mean absolute error was 0.41 eV (46% of the mean size) in rev-vdW-DF2, 0.50 (55%) in r²SCAN+rVV10, 0.35 (39%) in optB88-vdW and 0.16 (18%) in RPBE. On average rev-vdW-DF2 put the 7 from the gas 0.56 eV (77%) too low, the 5 splittings on the surface 0.29 eV (31%) too low and the 3 recombinations 0.28 eV (22%) too high. In rev-vdW-DF2, 29 differences between them of over 0.2 eV (0.87 on average) were 58% off, and 86% had the right sign. So rev-vdW-DF2 missed our pass mark (0.2 eV and 25%, with differences under 50% off and 85% right in sign). RPBE met it. Trends between faces are barely tested. No measured case had a halogen, a precursor or a large ligand, or was on Mo or a silicide.", "In all 26 whole reactions that were checked against tabulated enthalpies (of metal halides, carbonyls and RuO₄), all four methods put the way from the gaseous precursor to the film too far uphill, by a mean 1.6 to 1.9 eV a molecule (47% to 57% of the mean size). Their spread doesn't show this error, and how it's shared among the steps is unknown.", "A random 162 steps were searched again on PET-MAD alone, about three times as hard and from another seed. In rev-vdW-DF2 its top was over 0.1 eV lower (about 14% of a typical barrier) in 24, and that much higher in 11. Only 10 of the lower ones were converged saddles that lead to the products, and those were at most 0.5 eV lower.", "As a test of the program alone, VASP made r²SCAN+rVV10 single points on the same structures for 1099 steps of smaller fragments without spin. Its barriers differed from our DFT code's by a mean 0.004 eV (0.6% of their mean size), and by at most 0.03."], "outcome": "On the lowest proposed path DFT couldn't converge this step's saddle, so the barrier is only an estimate, which may be too high or too low. The top is no stationary point: DFT relaxed it with its reacting coordinates held where PET-MAD's path was highest, and with springs on any other bond within the adsorbate that was about to part. ", "reaction_energy_eV": {"rev-vdW-DF2": 0.43, "r²SCAN+rVV10": 0.44, "optB88-vdW": 0.39, "RPBE": 0.42, "range": "0.05 eV, 12% of their mean size (0.05 eV without RPBE)", "signs": "agree"}, "in_rev-vdW-DF2": {"apart": {"RhHCl2*": "Rh to 3 Rh; Cl to 1 Rh (×2); H to 2 Rh", "H*": "H to 3 Rh", "RhCl2*": "Rh to 3 Rh; Cl to 2 Rh; Cl to 1 Rh", "H2*": "H to 1 Rh (×2)"}, "at_the_top": {"bonds_to_the_slab_Å": {"Rh1–Rh(s)": [2.48, 2.68, 2.7], "Cl2–Rh(s)": [2.41], "Cl3–Rh(s)": [2.41], "H4–Rh(s)": [1.67], "H5–Rh(s)": [1.67]}, "own_bonds_Å": {"Rh1–Cl2": 2.31, "Rh1–Cl3": 2.31, "H4–H5": 0.94}, "bader_charge_e": -0.48, "bader_charges_e": {"Rh1": 0.28, "Cl2": -0.39, "Cl3": -0.39, "H4": 0.01, "H5": 0.01}, "work_function_eV": {"clean": 5.43, "with_it": 5.16}, "d_band_centre_of_the_bonded_atoms_when_clean_eV": -1.77, "largest_move_of_a_slab_atom_Å": 0.15, "wavenumbers_cm-1": "138i 29 64 66 103 178 185 199 257 258 282 344 803 1778 2274", "structure_Å": "Rh1 0.00 0.00 2.08; Cl2 1.54 -1.70 2.32; Cl3 -0.69 2.19 2.33; H4 -3.26 -1.41 1.76; H5 -2.72 -2.17 1.75; Rh(s) -0.28 -1.72 0.02; Rh(s) -1.61 0.57 0.02; Rh(s) 1.14 0.62 -0.03; Rh(s) 2.44 -1.75 0.08; Rh(s) -0.27 2.94 0.08; Rh(s) -2.98 -1.76 0.15"}}, "run_times": ["a search for a fragment's poses with the learned potential PET-MAD (68 atoms): 391 s on 16 vCPUs (Intel Xeon).", "a search for a step's saddles with the learned potential PET-MAD (69 atoms): 2,701 s on 16 vCPUs (Intel Xeon).", "rev-vdW-DF2 search for a saddle and its ends in our DFT code, with the learned potential PET-MAD choosing the steps (69 atoms): 1,192 s on 16 vCPUs (AMD EPYC).", "rev-vdW-DF2 relaxation of a slab in our DFT code (64 atoms): 27 s on 16 vCPUs (AMD EPYC).", "rev-vdW-DF2 single point on a slab in our DFT code, with a search for lower electronic states, 3 runs (64 to 69 atoms): 21 to 893 s each on 16 vCPUs (AMD EPYC, Intel Xeon).", "r²SCAN+rVV10 single point on a slab in our DFT code, with a search for lower electronic states, 2 runs (64 to 69 atoms): 103 to 243 s each on 16 vCPUs (AMD EPYC, Intel Xeon).", "optB88-vdW single point on a slab in our DFT code, with a search for lower electronic states, 2 runs (64 to 69 atoms): 43 to 94 s each on 16 vCPUs (AMD EPYC, Intel Xeon).", "RPBE single point on a slab in our DFT code, with a search for lower electronic states, 2 runs (64 to 69 atoms): 26 to 38 s each on 16 vCPUs (AMD EPYC).", "searches for saddles and their ends with a learned potential, and not DFT (69 atoms): 15 s on one shared H100.", "rev-vdW-DF2 force constants of an adsorbate by finite differences in our DFT code (69 atoms): 322 s on 16 vCPUs (AMD EPYC)."]}